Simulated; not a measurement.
{"material": "CoGa₃ on AlSb(001)", "family": "metallic compounds on III–V and II–VI semiconductors", "design": {"semiconductor": "AlSb", "face": "(001)", "contact": "CoGa3"}, "name": "CoGa₃ on AlSb(001)", "semiconductor": "AlSb", "semiconductor_face": "(001)", "contact": "CoGa3", "contact_structure": "relaxed from COD 1536084", "contact_space_group": "P4_2/mnm", "spin": "none, so any magnetic order is left out", "terminating_element": null, "segregated_element": null, "method": "Periodic cells of alternating semiconductor and contact, each with two interfaces and its own orientation of the contact, which takes the strain. The learned potential PET-MAD chose each cell's endings and arrangement. Our DFT code then relaxed all but the semiconductor's middle in r²SCAN (PAW, 480 eV). A barrier joins r²SCAN's Fermi level to the bulk's HSE06 band edges through the electrostatic potential in that middle, with spin–orbit coupling in the valence edge. It and the interface energy are means of the cell's two interfaces. The interface energy is against the bulk semiconductor and the strained contact, whose strain energy is the learned potential's, at the chemical potentials given, which are in the middle of any range that is left free, and against the pure element for any added atoms. That with no reservoir has each cell at the potentials that favour it least, of those that the two crystals allow. A relaxation has settled once its forces are under 0.12 eV/Å and the next step promises under 0.03 eV, or once they are under 0.35 eV/Å and two steps have gained under 0.03 eV.", "check_against_measurements": {"summary": "This method failed its comparison with measurements on such contacts. Against 47 published barriers of cleanly laid contacts on III–V crystals, nearly all pure metals and two on an antimony-covered face, it was 0.30 eV off (root mean square), and 0.19 eV too low on average. The difference between two contacts on one crystal was 0.22 eV off, which is worse than the 0.17 eV of predicting none, though the difference between two semiconductors under one metal did beat that. These compounds, the ordered alloys and interface energies are unchecked. So these values are this method's, and aren't known to be a real contact's.", "properties": {}}, "notes": ["every interface is clean and at 0 K; the search lets the outer 3 to 4 Å of each crystal mix, which for a reactive metal can take up most or all of the contact, as that may be only 11 Å thick", "the search is short and can miss the lowest arrangement, and the barriers have no image lowering or band bending", "the k-mesh is shifted to leave out the zone's centre, so states at a band's very edge aren't sampled; a negative barrier means that the Fermi level lies in the band, and its size is rough", "VASP supplied the band edges' small steps from the k-mesh to the true extrema, and the spin–orbit shift"], "electron_barrier_eV": 0.99, "hole_barrier_eV": 0.58, "hse06_band_gap_eV": 1.57, "interface_energy_J_per_m2": 0.83, "interface_energy_with_no_reservoir_J_per_m2": 1.08, "values_are": "means over the cells", "cells_without_a_result": 0, "barrier_standard_error_eV": 0.1, "barrier_standard_error_is": "from the 0.14 eV by which such a contact's cells usually scatter", "chemical_potentials_against_the_elements_eV": {"Al": -0.27, "Sb": -0.27, "Co": -0.39, "Ga": -0.13}, "cells": [{"contact_face": "(001)", "contact_strains_percent": [0.0, 0.0], "area_angstrom2": 38.2, "formula": "Al18Co14Ga34Sb16", "electron_barrier_eV": 1.05, "hole_barrier_eV": 0.52, "interface_energy_J_per_m2": 0.83, "k_mesh": [4, 4, 1], "largest_force_eV_per_angstrom": 0.082, "relaxation_settled": true, "thickest_mixed_layer_angstrom": 0.0, "contact_atoms": 48, "contact_atoms_over_3.6_angstrom_from_the_semiconductors": 32, "structure_from_the_learned_potential": {"lattice_angstrom": [[4.37, 4.37, 0.0], [-4.37, 4.37, 0.0], [-0.049, -3.38, 44.685]], "species": ["Co", "Co", "Ga", "Ga", "Ga", "Ga", "Ga", "Ga", "Co", "Co", "Ga", "Ga", "Ga", "Co", "Al", "Al", "Sb", "Sb", "Al", "Al", "Sb", "Sb", "Al", "Al", "Sb", "Sb", "Al", "Al", "Sb", "Sb", "Al", "Al", "Sb", "Sb", "Al", "Al", "Sb", "Sb", "Al", "Al", "Sb", "Sb", "Al", "Al", "Sb", "Sb", "Al", "Al", "Co", "Ga", "Ga", "Ga", "Co", "Co", "Ga", "Ga", "Ga", "Ga", "Ga", "Ga", "Co", "Co", "Ga", "Ga", "Ga", "Ga", "Ga", "Ga", "Co", "Co", "Ga", "Ga", "Ga", "Ga", "Ga", "Ga", "Co", "Co", "Ga", "Ga", "Ga", "Ga"], "cartesian_positions_angstrom": [[2.697, 3.085, -16.784], [-1.674, 4.729, -16.789], [0.523, 3.904, -16.712], [-3.882, 3.962, -16.723], [-0.25, 6.096, -15.351], [1.354, 1.732, -15.194], [-1.65, 3.122, -15.04], [2.755, 4.56, -14.878], [1.369, 6.154, -13.672], [-0.308, 1.805, -13.508], [0.447, 4.008, -13.319], [-3.675, 4.087, -13.205], [-0.598, 6.432, -12.531], [2.659, 4.146, -12.438], [1.356, 2.114, -11.78], [-1.796, 2.168, -11.658], [-2.205, 4.404, -10.134], [2.181, 4.366, -9.978], [-0.049, 4.411, -8.524], [0.017, 8.7, -8.49], [-0.006, 2.193, -6.989], [0.007, 6.547, -6.928], [-2.185, 2.185, -5.408], [2.185, 2.185, -5.408], [-2.185, 4.37, -3.863], [2.185, 4.37, -3.863], [0.0, 0.0, -2.318], [0.0, 4.37, -2.318], [0.0, 2.185, -0.772], [0.0, 6.555, -0.772], [2.185, 6.555, 0.772], [2.185, 2.185, 0.772], [-2.185, 4.37, 2.318], [2.185, 4.37, 2.318], [0.0, 0.0, 3.863], [0.0, 4.37, 3.863], [0.0, 2.185, 5.408], [0.0, 6.555, 5.408], [-2.181, 2.216, 6.945], [2.179, 2.16, 6.955], [2.195, 4.38, 8.452], [-2.19, 4.364, 8.554], [0.055, 4.394, 10.033], [-0.056, 8.692, 10.066], [0.005, 2.183, 11.518], [-0.034, 6.538, 11.677], [-2.169, 2.593, 13.198], [-2.114, 5.742, 13.32], [0.223, 2.676, 13.973], [2.309, 3.794, 14.065], [0.285, 5.08, 14.746], [0.368, 0.468, 14.862], [-1.8, 4.077, 15.05], [2.59, 5.755, 15.214], [-0.189, 2.77, 16.421], [1.246, 7.107, 16.581], [-1.73, 5.739, 16.736], [2.638, 4.134, 16.892], [0.459, 0.542, 18.254], [0.406, 4.878, 18.267], [1.289, 2.714, 18.328], [-0.358, 7.083, 18.331], [2.644, 4.056, 19.851], [-1.728, 5.738, 19.848], [1.318, 7.079, 19.969], [-0.382, 2.702, 19.984], [0.46, 4.898, 21.502], [0.458, 0.516, 21.506], [2.647, 5.717, 21.52], [-1.723, 4.079, 21.519], [1.304, 7.084, 23.041], [-0.38, 2.712, 23.038], [-1.722, 5.743, 23.184], [2.646, 4.052, 23.186], [0.455, 0.53, 24.719], [0.461, 4.9, 24.722], [-0.356, 7.084, 24.71], [1.283, 2.715, 24.71], [2.644, 4.046, 26.254], [-1.728, 5.74, 26.244], [1.306, 7.089, 26.378], [-0.38, 2.714, 26.376]]}, "structure_relaxed_in_r2scan": {"lattice_angstrom": [[4.37, 4.37, 0.0], [-4.37, 4.37, 0.0], [-0.056, -3.41, 44.703]], "species": ["Co", "Co", "Ga", "Ga", "Ga", "Ga", "Ga", "Ga", "Co", "Co", "Ga", "Ga", "Ga", "Co", "Al", "Al", "Sb", "Sb", "Al", "Al", "Sb", "Sb", "Al", "Al", "Sb", "Sb", "Al", "Al", "Sb", "Sb", "Al", "Al", "Sb", "Sb", "Al", "Al", "Sb", "Sb", "Al", "Al", "Sb", "Sb", "Al", "Al", "Sb", "Sb", "Al", "Al", "Co", "Ga", "Ga", "Ga", "Co", "Co", "Ga", "Ga", "Ga", "Ga", "Ga", "Ga", "Co", "Co", "Ga", "Ga", "Ga", "Ga", "Ga", "Ga", "Co", "Co", "Ga", "Ga", "Ga", "Ga", "Ga", "Ga", "Co", "Co", "Ga", "Ga", "Ga", "Ga"], "cartesian_positions_angstrom": [[2.697, 3.111, -16.792], [-1.675, 4.752, -16.768], [0.526, 3.925, -16.676], [-3.887, 3.994, -16.703], [-0.244, 6.133, -15.357], [1.362, 1.744, -15.168], [-1.664, 3.173, -14.98], [2.747, 4.58, -14.864], [1.348, 6.155, -13.674], [-0.313, 1.798, -13.504], [0.48, 3.995, -13.319], [-3.685, 4.085, -13.16], [-0.666, 6.437, -12.6], [2.672, 4.188, -12.435], [1.348, 2.141, -11.748], [-1.822, 2.153, -11.658], [-2.193, 4.383, -10.127], [2.19, 4.326, -9.965], [-0.032, 4.398, -8.515], [0.03, 8.677, -8.478], [-0.006, 2.181, -6.983], [0.008, 6.53, -6.917], [-2.185, 2.185, -5.408], [2.185, 2.185, -5.408], [-2.185, 4.37, -3.863], [2.185, 4.37, -3.863], [0.0, 0.0, -2.318], [0.0, 4.37, -2.318], [0.0, 2.185, -0.772], [0.0, 6.555, -0.772], [2.185, 6.555, 0.772], [2.185, 2.185, 0.772], [-2.185, 4.37, 2.318], [2.185, 4.37, 2.318], [0.0, 0.0, 3.863], [0.0, 4.37, 3.863], [0.0, 2.185, 5.408], [0.0, 6.555, 5.408], [-2.175, 2.217, 6.941], [2.181, 2.165, 6.953], [2.213, 4.387, 8.436], [-2.179, 4.368, 8.541], [0.08, 4.407, 10.016], [-0.039, 8.713, 10.052], [0.051, 2.196, 11.502], [-0.006, 6.554, 11.664], [-2.146, 2.563, 13.194], [-2.135, 5.729, 13.282], [0.188, 2.686, 13.973], [2.311, 3.716, 14.137], [0.293, 5.069, 14.695], [0.384, 0.495, 14.86], [-1.789, 4.07, 15.042], [2.594, 5.731, 15.209], [-0.2, 2.762, 16.401], [1.207, 7.091, 16.514], [-1.73, 5.746, 16.704], [2.621, 4.14, 16.893], [0.454, 0.545, 18.209], [0.397, 4.872, 18.238], [1.274, 2.712, 18.327], [-0.368, 7.08, 18.303], [2.641, 4.051, 19.855], [-1.74, 5.746, 19.851], [1.292, 7.078, 19.965], [-0.402, 2.698, 19.966], [0.45, 4.904, 21.514], [0.448, 0.507, 21.523], [2.64, 5.717, 21.523], [-1.729, 4.074, 21.514], [1.325, 7.08, 23.078], [-0.394, 2.713, 23.061], [-1.732, 5.752, 23.167], [2.636, 4.028, 23.159], [0.448, 0.532, 24.71], [0.457, 4.899, 24.718], [-0.365, 7.083, 24.715], [1.279, 2.715, 24.722], [2.644, 4.059, 26.268], [-1.736, 5.749, 26.269], [1.296, 7.088, 26.393], [-0.399, 2.708, 26.376]]}}, {"contact_face": "(100)", "contact_strains_percent": [0.0, -3.5], "area_angstrom2": 38.2, "formula": "Al18Co12Ga34Sb16", "electron_barrier_eV": 0.94, "hole_barrier_eV": 0.63, "interface_energy_J_per_m2": 0.83, "rough_electron_barriers_at_the_semiconductors_upper_and_lower_faces_from_the_field_in_its_middle_eV": [1.03, 0.84], "k_mesh": [4, 4, 1], "largest_force_eV_per_angstrom": 0.114, "relaxation_settled": true, "thickest_mixed_layer_angstrom": 0.0, "contact_atoms": 46, "contact_atoms_over_3.6_angstrom_from_the_semiconductors": 36, "structure_from_the_learned_potential": {"lattice_angstrom": [[4.37, 4.37, 0.0], [-4.37, 4.37, 0.0], [1.761, -1.814, 44.268]], "species": ["Co", "Ga", "Ga", "Ga", "Ga", "Co", "Ga", "Ga", "Co", "Ga", "Ga", "Al", "Al", "Sb", "Sb", "Al", "Al", "Sb", "Sb", "Al", "Al", "Sb", "Sb", "Al", "Al", "Sb", "Sb", "Al", "Al", "Sb", "Sb", "Al", "Al", "Sb", "Sb", "Al", "Al", "Sb", "Sb", "Al", "Al", "Sb", "Sb", "Al", "Al", "Ga", "Co", "Ga", "Ga", "Ga", "Co", "Ga", "Ga", "Ga", "Ga", "Co", "Co", "Ga", "Ga", "Ga", "Ga", "Ga", "Ga", "Co", "Co", "Ga", "Ga", "Ga", "Ga", "Ga", "Ga", "Co", "Co", "Ga", "Ga", "Ga", "Ga", "Ga", "Ga", "Co"], "cartesian_positions_angstrom": [[0.363, 6.336, -15.765], [-1.604, 2.231, -15.738], [-3.743, 4.338, -15.734], [1.085, 2.66, -14.844], [-1.146, 4.862, -14.782], [-2.633, 3.291, -13.842], [1.462, 5.266, -13.795], [-0.624, 7.461, -13.644], [1.607, 3.21, -12.684], [-3.016, 5.26, -12.624], [-0.669, 3.182, -12.568], [1.322, 6.854, -11.535], [-1.22, 6.585, -11.1], [2.091, 4.52, -10.258], [-2.098, 4.386, -9.845], [4.29, 4.386, -8.582], [0.122, 4.314, -8.418], [0.002, 2.129, -6.929], [-0.0, 6.576, -6.986], [-2.185, 2.185, -5.408], [2.185, 2.185, -5.408], [-2.185, 4.37, -3.863], [2.185, 4.37, -3.863], [0.0, 0.0, -2.318], [0.0, 4.37, -2.318], [0.0, 2.185, -0.772], [0.0, 6.555, -0.772], [2.185, 6.555, 0.772], [2.185, 2.185, 0.772], [-2.185, 4.37, 2.318], [2.185, 4.37, 2.318], [0.0, 0.0, 3.863], [0.0, 4.37, 3.863], [0.0, 2.185, 5.408], [0.0, 6.555, 5.408], [-2.186, 2.221, 6.96], [2.184, 2.144, 6.941], [2.188, 4.352, 8.433], [-2.181, 4.385, 8.571], [4.298, 4.369, 10.045], [0.078, 4.367, 10.046], [-0.092, 2.186, 11.6], [0.041, 6.556, 11.608], [-2.229, 5.687, 12.734], [-2.196, 2.92, 13.146], [0.244, 4.731, 14.766], [-2.07, 4.596, 14.808], [2.448, 2.56, 14.957], [0.069, 0.358, 15.579], [-1.957, 2.457, 15.821], [2.13, 4.486, 16.065], [0.587, 2.942, 16.981], [-1.635, 5.087, 17.034], [3.288, 3.459, 17.888], [1.065, 5.6, 17.895], [-0.917, 1.478, 17.941], [-0.892, 5.862, 19.144], [-1.175, 3.447, 19.157], [1.07, 1.187, 19.132], [0.616, 7.369, 20.095], [2.774, 5.168, 20.085], [0.145, 4.779, 21.045], [2.385, 2.531, 21.036], [-2.254, 4.505, 21.08], [2.117, 4.504, 22.252], [0.14, 0.422, 22.269], [-1.967, 2.528, 22.275], [0.608, 2.996, 23.221], [-1.576, 5.184, 23.226], [3.194, 3.464, 24.168], [1.08, 5.576, 24.175], [-0.895, 1.49, 24.195], [-0.895, 5.866, 25.368], [-1.173, 3.464, 25.4], [1.078, 1.214, 25.403], [0.605, 7.369, 26.353], [2.802, 5.183, 26.349], [0.158, 4.79, 27.288], [2.397, 2.542, 27.297], [-2.248, 4.502, 27.308]]}, "structure_relaxed_in_r2scan": {"lattice_angstrom": [[4.37, 4.37, 0.0], [-4.37, 4.37, 0.0], [1.778, -1.815, 44.234]], "species": ["Co", "Ga", "Ga", "Ga", "Ga", "Co", "Ga", "Ga", "Co", "Ga", "Ga", "Al", "Al", "Sb", "Sb", "Al", "Al", "Sb", "Sb", "Al", "Al", "Sb", "Sb", "Al", "Al", "Sb", "Sb", "Al", "Al", "Sb", "Sb", "Al", "Al", "Sb", "Sb", "Al", "Al", "Sb", "Sb", "Al", "Al", "Sb", "Sb", "Al", "Al", "Ga", "Co", "Ga", "Ga", "Ga", "Co", "Ga", "Ga", "Ga", "Ga", "Co", "Co", "Ga", "Ga", "Ga", "Ga", "Ga", "Ga", "Co", "Co", "Ga", "Ga", "Ga", "Ga", "Ga", "Ga", "Co", "Co", "Ga", "Ga", "Ga", "Ga", "Ga", "Ga", "Co"], "cartesian_positions_angstrom": [[0.367, 6.357, -15.699], [-1.594, 2.228, -15.684], [-3.735, 4.349, -15.705], [1.153, 2.729, -14.852], [-1.139, 4.889, -14.71], [-2.63, 3.303, -13.766], [1.521, 5.264, -13.766], [-0.636, 7.515, -13.642], [1.618, 3.207, -12.606], [-3.102, 5.291, -12.654], [-0.644, 3.124, -12.592], [1.318, 6.884, -11.493], [-1.221, 6.563, -11.086], [2.063, 4.535, -10.286], [-2.096, 4.384, -9.804], [4.27, 4.362, -8.609], [0.134, 4.304, -8.406], [-0.005, 2.11, -6.934], [0.002, 6.568, -6.982], [-2.185, 2.185, -5.408], [2.185, 2.185, -5.408], [-2.185, 4.37, -3.863], [2.185, 4.37, -3.863], [0.0, 0.0, -2.318], [0.0, 4.37, -2.318], [0.0, 2.185, -0.772], [0.0, 6.555, -0.772], [2.185, 6.555, 0.772], [2.185, 2.185, 0.772], [-2.185, 4.37, 2.318], [2.185, 4.37, 2.318], [0.0, 0.0, 3.863], [0.0, 4.37, 3.863], [0.0, 2.185, 5.408], [0.0, 6.555, 5.408], [-2.186, 2.217, 6.964], [2.183, 2.156, 6.944], [2.173, 4.357, 8.431], [-2.183, 4.389, 8.555], [4.295, 4.375, 10.024], [0.063, 4.375, 10.052], [-0.116, 2.184, 11.588], [0.004, 6.578, 11.604], [-2.256, 5.673, 12.725], [-2.211, 2.944, 13.128], [0.233, 4.761, 14.826], [-2.054, 4.599, 14.816], [2.462, 2.545, 14.944], [0.09, 0.314, 15.569], [-1.96, 2.448, 15.794], [2.148, 4.474, 16.034], [0.62, 2.934, 16.983], [-1.712, 5.057, 17.056], [3.312, 3.458, 17.867], [1.068, 5.603, 17.865], [-0.917, 1.482, 17.896], [-0.882, 5.866, 19.122], [-1.144, 3.442, 19.154], [1.054, 1.21, 19.146], [0.626, 7.37, 20.08], [2.773, 5.174, 20.064], [0.154, 4.768, 21.03], [2.371, 2.539, 21.012], [-2.247, 4.502, 21.074], [2.122, 4.502, 22.249], [0.146, 0.408, 22.259], [-1.982, 2.531, 22.271], [0.617, 3.001, 23.216], [-1.568, 5.186, 23.225], [3.216, 3.463, 24.161], [1.087, 5.592, 24.18], [-0.884, 1.496, 24.183], [-0.887, 5.872, 25.378], [-1.148, 3.459, 25.41], [1.079, 1.245, 25.417], [0.605, 7.381, 26.361], [2.824, 5.173, 26.35], [0.195, 4.749, 27.258], [2.364, 2.566, 27.289], [-2.237, 4.499, 27.322]]}}], "notes_on_the_results": {"notes": ["the search could add or remove atoms at the chemical potentials given, as if from a reservoir, and the interface energy includes what that gained; had the two crystals been their only source, with pure elements left over, the same cells would give 1.08 J/m², or less if those elements reacted in turn"]}, "run_times": ["structure search with the learned potential PET-MAD, 2 runs (80 to 82 atoms): 449 to 474 s each on 16 vCPUs (Intel Xeon).", "r²SCAN relaxation in our DFT code, 2 runs (80 to 82 atoms): 48 to 62 s each on 16 vCPUs (AMD EPYC, Intel Xeon).", "r²SCAN single point in our DFT code (82 atoms): 313 s on 16 vCPUs (Intel Xeon).", "r²SCAN single point in our DFT code (80 atoms): 177 s on 16 vCPUs (Intel Xeon)."]}